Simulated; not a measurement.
{"formula": "Cs2Ge2S5", "space_group": "C2/c", "property": "electric field gradients and quadrupole couplings", "method": {"name": "r²SCAN+rVV10", "program": "dft", "known_error": "In our tests on 74 crystals, 83 quadrupole couplings of various elements lay typically 10% from the measured ones, and within 25% four times in five, though small ones can be far off."}, "notes": ["The gradients are for atoms at rest. Vzz is the tensor's principal value of largest size. A coupling is the size of eQVzz/h, for the isotope's tabulated quadrupole moment Q (Stone, IAEA, INDC(NDS)-0833, 2021). A site's number counts its element's sites in the structure's order.", "The remaining notes are on the crystal's structure and ground state.", "The gap in r²SCAN+rVV10 is typically 20 to 30% too narrow, by our tests."], "values": {"sites": {"Cs1": {"Vzz_1e21_V_per_m2": -6.0, "asymmetry": 0.45, "isotope": "133Cs", "quadrupole_coupling_size_MHz": 0.498, "highest_NQR_line_MHz": 0.104}, "Cs2": {"Vzz_1e21_V_per_m2": 3.82, "asymmetry": 0.75, "isotope": "133Cs", "quadrupole_coupling_size_MHz": 0.317, "highest_NQR_line_MHz": 0.064}, "Ge1": {"Vzz_1e21_V_per_m2": -7.34, "asymmetry": 0.26, "isotope": "73Ge", "quadrupole_coupling_size_MHz": 34.8, "highest_NQR_line_MHz": 5.76}, "Ge2": {"Vzz_1e21_V_per_m2": -8.44, "asymmetry": 0.12, "isotope": "73Ge", "quadrupole_coupling_size_MHz": 40.0, "highest_NQR_line_MHz": 6.65}, "S1": {"Vzz_1e21_V_per_m2": -17.2, "asymmetry": 0.56, "Vzz_axis": "at 89° to its shortest bond (to Ge)", "isotope": "33S", "quadrupole_coupling_size_MHz": 28.9, "highest_NQR_line_MHz": 15.2}, "S2": {"Vzz_1e21_V_per_m2": -16.6, "asymmetry": 0.46, "Vzz_axis": "at 88° to its shortest bond (to Ge)", "isotope": "33S", "quadrupole_coupling_size_MHz": 27.8, "highest_NQR_line_MHz": 14.4}, "S3": {"Vzz_1e21_V_per_m2": -15.7, "asymmetry": 0.57, "Vzz_axis": "at 90° to its shortest bond (to Ge)", "isotope": "33S", "quadrupole_coupling_size_MHz": 26.3, "highest_NQR_line_MHz": 13.9}, "S4": {"Vzz_1e21_V_per_m2": 17.0, "asymmetry": 0.08, "Vzz_axis": "towards a neighbouring Ge", "isotope": "33S", "quadrupole_coupling_size_MHz": 28.5, "highest_NQR_line_MHz": 14.3}, "S5": {"Vzz_1e21_V_per_m2": -17.0, "asymmetry": 0.52, "Vzz_axis": "at 88° to its shortest bond (to Ge)", "isotope": "33S", "quadrupole_coupling_size_MHz": 28.6, "highest_NQR_line_MHz": 14.9}, "S6": {"Vzz_1e21_V_per_m2": 18.3, "asymmetry": 0.07, "Vzz_axis": "towards a neighbouring Ge", "isotope": "33S", "quadrupole_coupling_size_MHz": 30.6, "highest_NQR_line_MHz": 15.3}}}, "structure": {"cell": {"a": 15.642, "b": 15.832, "c": 9.477, "beta": 107.64}, "sites": [["Cs", "8f", 0.1349, 0.0695, 0.1443], ["Cs", "8f", 0.1524, 0.3635, 0.376], ["Ge", "8f", 0.0648, 0.2044, 0.6227], ["Ge", "8f", 0.1069, 0.3693, 0.9009], ["S", "4e", 0, 0.5488, 0.25], ["S", "4e", 0, 0.8817, 0.25], ["S", "8f", 0.0438, 0.2832, 0.0298], ["S", "8f", 0.1149, 0.1307, 0.4778], ["S", "8f", 0.1721, 0.2858, 0.7687], ["S", "8f", 0.2065, 0.443, 0.0524]], "relaxed_in": "r²SCAN+rVV10", "starting_structure": "a measured one from the Crystallography Open Database"}, "ground_state": {"method": "r²SCAN+rVV10", "program": "dft", "energy_above_hull_meV_per_atom": 0, "magnetic_order": "none"}, "notes_on_the_results": {"notes": ["By Löwdin's projections, S1's p orbital along the axis of Vzz holds 1.82 electrons, and the two across it 1.36 each on average; S5's p orbital along the axis of Vzz holds 1.80 electrons, and the two across it 1.36 each on average; S6's p orbital along the axis of Vzz holds 1.23 electrons, and the two across it 1.72 each on average. These counts move charge from anions to cations, so they compare only between sites with like neighbours, and to about 0.03 electron. In our tests such counts followed large changes of a gradient, but not always those of about 10%."]}, "run_times": {"this_property": ["r²SCAN+rVV10 single point with electric field gradients (36 atoms, 36 k-points): 29 s on 16 vCPUs (AMD EPYC).", "r²SCAN+rVV10 single point (36 atoms, 36 k-points): 42 s on 16 vCPUs (AMD EPYC).", "Together these used 19 vCPU-minutes."]}}